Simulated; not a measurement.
{"formula": "DyNi2Ga3", "space_group": "P6/mmm", "property": "relaxed structure and formation energy", "method": {"name": "r²SCAN", "program": "our DFT code", "known_error": "On compounds of trivalent lanthanides with 4f in the core in our tests, it missed measured volumes by 1.5% and five formation enthalpies by 0.1 eV per atom on average. Its competing phases and elements may have used any of our builds. Put on one zero, their energies agreed within 0.13 meV per atom in nine of ten, but about one magnetic run in fifty ended in another state."}, "notes": ["A learned potential took the relaxation's first steps, and DFT finished it. No distortion of lower symmetry was looked for, except any that an order of spins or orbitals brings, so the crystal may be unstable against one.", "The hull is built from a list of measured and predicted phases of these elements, in the same method. Most of those were relaxed by a learned potential and then loosely by DFT, which in a few left the potential's cell as it was.", "The states at the Fermi level are averaged over about 0.1 eV.", "A label such as Dy1 counts that element's sites, in the structure's order.", "Our list of phases has no other structure of this formula, so none was compared.", "Dy is calculated as trivalent, with its 4f electrons held in the core, so their moment and levels are left out. Its PAW file is pslibrary's, regenerated with an added f projector that was set by agreement with VASP.", "Holding 4f in the core leaves false steps in formation energy from one lanthanide to the next. The energy above the hull mostly cancels these steps. A frozen 4f shell overstates the lanthanides' contraction."], "structure": {"cell": {"a": 8.911, "c": 4.023}, "sites": [["Dy", "1a", 0, 0, 0], ["Dy", "2d", "1/3", "2/3", 0.5], ["Ni", "6l", 0.1827, 0.3654, 0], ["Ga", "3f", 0.5, 0, 0], ["Ga", "6k", 0.2925, 0, 0.5]], "relaxed_in": "r²SCAN", "before_relaxation": {"source": "a calculated one from the Materials Project", "space_group": "P6/mmm", "cell": {"a": 8.907, "c": 4.024}, "sites": [["Dy", "1a", 0, 0, 0], ["Dy", "2d", "1/3", "2/3", 0.5], ["Ni", "6l", 0.1827, 0.3654, 0], ["Ga", "3f", 0.5, 0, 0], ["Ga", "6k", 0.2931, 0, 0.5]]}}, "values": {"formation_energy_eV_per_atom": -0.607, "energy_above_hull_meV_per_atom": 7, "band_gap_eV": 0.0, "states_at_fermi_level_per_eV_per_atom": 0.35, "unenhanced_sommerfeld_coefficient_mJ_per_K2_per_mol_of_atoms": 0.83, "density_g_per_cm3": 8.81, "volume_Å3_per_atom": 15.37, "magnetic_order_without_4f_moments": "none", "dimensions_of_bonding": 3, "is_polar": false, "nearest_neighbours_Å": {"Ni–Ga": 2.46, "Dy–Ni": 2.82}, "neighbours": {"Dy1": "6 Ni at 2.82 Å and 12 Ga at 3.29 Å", "Dy2": "6 Ni at 3.07 Å and 12 Ga (6 at 3.17 and 6 at 3.27 Å)", "Ni": "6 Ga at 2.46 Å, 2 Ni at 2.82 Å and 3 Dy (1 at 2.82 and 2 at 3.07 Å)", "Ga1": "4 Ni at 2.46 Å, 4 Ga at 2.73 Å and 4 Dy at 3.27 Å", "Ga2": "4 Ni at 2.46 Å, 4 Ga (2 at 2.61 and 2 at 2.73 Å) and 4 Dy (2 at 3.17 and 2 at 3.29 Å)"}, "lowest_mixture_of_other_formulas": [{"formula": "Dy2Ni3Ga5", "space_group": "Ibam", "share_of_atoms": 0.758, "formation_energy_eV_per_atom": -0.656, "structure_is_from": "Alexandria"}, {"formula": "Ni2Ga3", "space_group": "P-3m1", "share_of_atoms": 0.151, "formation_energy_eV_per_atom": -0.426, "structure_is_from": "the Materials Project"}, {"formula": "DyNi3Ga2", "space_group": "P-62m", "share_of_atoms": 0.091, "formation_energy_eV_per_atom": -0.578, "structure_is_from": "the Materials Project"}], "energy_above_that_mixture_meV_per_atom": 7}, "notes_on_the_results": {"notes": ["The formation energy is relative to hcp Dy (taken without spin, though weak 5d moments would lower that metal by about 20 meV per atom in r²SCAN with 4f frozen), ferromagnetic fcc Ni and α-Ga.", "The relaxed crystal is itself among the listed phases, one from the Materials Project, and the Materials Project or the COD lists a sample in its space group.", "No lower state came from starting with parallel spins."]}, "run_times": {"relaxation_and_ground_state": ["The learned potential PET-OMat, first guess at the structure, which DFT may not use (18 atoms): 17 s on 4 vCPUs (Intel Xeon).", "Our DFT code, r²SCAN single point, 5 runs (18 atoms): from 12 s (144 k-points, light settings) to 68 s (144 k-points, spin-polarised, light settings) on 4 vCPUs, summing to 3.4 min.", "Our DFT code, r²SCAN relaxation (18 atoms, 225 k-points, 5 steps): 13 s on 16 vCPUs (AMD EPYC).", "Our DFT code, r²SCAN single point with band energies (18 atoms, 250 k-points, bands at 98 k-points): 18 s on 16 vCPUs (AMD EPYC).", "Together these used 23 vCPU-minutes."]}}